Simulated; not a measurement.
{"formula": "Cr2BeB2", "space_group": "P4/mbm", "property": "relaxed structure and formation energy", "method": {"name": "r²SCAN", "program": "dft", "known_error": "On magnetic metals in our tests, it missed measured formation enthalpies by 0.08 eV per atom and volumes by 2% on average. Its competing phases and elements may have used any of our builds. Put on one zero, their energies agreed within 0.13 meV per atom in nine of ten, but about one magnetic run in fifty ended in another state."}, "notes": ["A learned potential took the relaxation's first steps, and DFT finished it. No distortion of lower symmetry was looked for, except any that an order of spins or orbitals brings, so the crystal may be unstable against one.", "The hull is built from a list of measured and predicted phases of these elements, in the same method. Most of those were relaxed by a learned potential and then loosely by DFT, which in a few left the potential's cell as it was.", "In our tests the cohesive energies of 22 transition metals missed by 0.4 eV per atom on average, and a compound carries its elements' errors in proportion.", "The states at the Fermi level are averaged over about 0.1 eV.", "Our list of phases has no other structure of this formula, so none was compared.", "r²SCAN puts the magnetic metals Cr, Fe and Co too low in energy beside many of their compounds, so one that has been made can seem unstable, most of all where that element is among its competing phases. In our tests, the formation energies of CoSb, Co₂P, Zr₂Co, HfCo₂, FeGe, FeSi and Cr₃Si lay about 0.1 to 0.2 eV per atom above measured ones, but those of Pt's alloys with Cr or Fe (CrPt₃, FePt, FePt₃ and Fe₃Pt) lay about as far below.", "r²SCAN can give a metal moments that are too large, or that the real one lacks, and can choose the wrong order."], "structure": {"cell": {"a": 5.295, "c": 2.944}, "sites": [["Cr", "4g", 0.1778, 0.6778, 0], ["Be", "2b", 0, 0, 0.5], ["B", "4h", 0.3837, 0.8837, 0.5]], "relaxed_in": "r²SCAN", "before_relaxation": {"source": "a calculated one from the Open Quantum Materials Database", "space_group": "P4/mbm", "cell": {"a": 5.309, "c": 2.944}, "sites": [["Cr", "4g", 0.1768, 0.6768, 0], ["Be", "2b", 0, 0, 0.5], ["B", "4h", 0.3834, 0.8834, 0.5]]}}, "values": {"formation_energy_eV_per_atom": -0.364, "energy_above_hull_meV_per_atom": 0, "cohesive_energy_eV_per_atom": 4.99, "band_gap_eV": 0.0, "states_at_fermi_level_per_eV_per_atom": 0.31, "unenhanced_sommerfeld_coefficient_mJ_per_K2_per_mol_of_atoms": 0.74, "density_g_per_cm3": 5.42, "volume_Å3_per_atom": 8.25, "magnetic_order": "ferromagnetic", "kind_of_order_is_decided_in_this_method": true, "net_moment_μB_per_formula_unit": 2.0, "dimensions_of_bonding": 3, "is_polar": false, "nearest_neighbours_Å": {"B–B": 1.74, "Be–B": 2.12, "Cr–B": 2.13}, "neighbours": {"Cr": "6 B (2 at 2.13 and 4 at 2.17 Å), 4 Be at 2.44 Å and 7 Cr (1 at 2.66, 4 at 2.76 and 2 at 2.94 Å)", "Be": "4 B at 2.12 Å and 8 Cr at 2.44 Å", "B": "1 B at 1.74 Å, 2 Be at 2.12 Å and 6 Cr (2 at 2.13 and 4 at 2.17 Å)"}, "shortest_distances_of_other_pairs_Å": {"Be–Be": 2.94}, "lowest_mixture_of_other_formulas": [{"formula": "CrB", "space_group": "I4_1/amd", "share_of_atoms": 0.4, "formation_energy_eV_per_atom": -0.424, "structure_is_from": "the Materials Project"}, {"formula": "CrB2", "space_group": "P6/mmm", "share_of_atoms": 0.3, "formation_energy_eV_per_atom": -0.351, "structure_is_from": "the Materials Project"}, {"formula": "CrBe2", "space_group": "Fd-3m", "share_of_atoms": 0.3, "formation_energy_eV_per_atom": -0.278, "structure_is_from": "our own calculations"}], "energy_above_that_mixture_meV_per_atom": -5}, "notes_on_the_results": {"notes": ["The formation energy is relative to antiferromagnetic bcc Cr, hcp Be and α-rhombohedral B.", "The relaxed crystal is itself among the listed phases, one from OQMD."]}, "run_times": {"relaxation_and_ground_state": ["The learned potential PET-OMat, first guess at the structure, which DFT may not use (10 atoms): 6 s on 4 vCPUs (AMD EPYC).", "r²SCAN single point, 15 runs: from 4 s (10 atoms, 384 k-points, light settings) to 13 s (10 atoms, 1,078 k-points, spin-polarised) on 4 vCPUs, summing to 2.2 min.", "r²SCAN single point, 7 runs (spin-polarised): from 4 s (20 atoms, 192 k-points, light settings) to 7 s (20 atoms, 640 k-points) on 16 vCPUs (AMD EPYC), summing to 39 s.", "r²SCAN relaxation, 4 runs (spin-polarised): from 6 s (10 atoms, 448 k-points, 5 steps) to 11 s (20 atoms, 250 k-points, 9 steps) on 16 vCPUs (AMD EPYC), summing to 33 s.", "r²SCAN single point with band energies (10 atoms, 1,078 k-points, bands at 258 k-points, spin-polarised): 9 s on 16 vCPUs (AMD EPYC).", "r²SCAN single point with band energies (10 atoms, 1,078 k-points, bands at 10 k-points, spin-polarised): 10 s on 4 vCPUs (AMD EPYC).", "Together these used 31 vCPU-minutes."]}}